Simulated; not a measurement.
{"series": "Ions by the loss of I from SiF₃₋ₙIₙ, in the gas", "what_changes": "the number of F ligands that I replaces, n", "about": "These values are gathered from the members' own records, and the series may have further members that aren't given here. A pair of members is compared in the methods that have both. The methods disagree on it if two put it in opposite orders, each by more than any stated margin, and it's otherwise too close to tell if one is within that margin. Signs are counted likewise. A percentage is null where the mean size is within the margin. Agreement between methods doesn't show that they're right.", "quantities": [{"quantity": "the threshold at 0 K of dissociative attachment, with the electron on what is lost, in eV", "methods_and_checks": ["A threshold is the least energy that an electron has to bring for the parts at rest, with no barrier or resonance calculated, and a negative one means that the step gives out energy. Single points in PySCF, in a triple-zeta basis with diffuse functions (quadruple zeta for CCSD(T)), on ωB97X-D3(BJ) structures, with a shared spin–orbit shift and, unless the value is vertical, zero-point energy. A member may never have been made. Each ion has the lowest form that any start reached. Other isomers weren't searched for, and may lie lower. Thresholds of attachment aren't checked against measurements."], "members": [{"member": "e⁻ + SiF2I → SiF2 + I⁻", "ωB97M-V": -2.01, "PBE0-D3(BJ)": -1.58, "r²SCAN-D4": -1.48, "B2GP-PLYP-D3(BJ)": -1.72, "CCSD(T)": -1.88}, {"member": "e⁻ + SiFI2 → SiFI + I⁻", "ωB97M-V": -1.73, "PBE0-D3(BJ)": -1.34, "r²SCAN-D4": -1.3, "B2GP-PLYP-D3(BJ)": -1.45, "CCSD(T)": -1.63}, {"member": "e⁻ + SiI3 → SiI2 + I⁻", "ωB97M-V": -1.54, "PBE0-D3(BJ)": -1.2, "r²SCAN-D4": -1.2, "B2GP-PLYP-D3(BJ)": -1.29, "CCSD(T)": -1.48}], "agreement": {"margin": 0.05, "all methods": {"on_each_member's_sign": {"agree": 3, "disagree": 0}, "on_each_pair's_order": {"agree": 3, "disagree": 0}}, "PBE0-D3(BJ) against ωB97M-V": {"on_each_member's_sign": {"agree": 3, "disagree": 0}, "on_each_pair's_order": {"agree": 3, "disagree": 0}, "mean_difference": 0.387, "mean_absolute_difference_as_percent_of_the_mean_size": 22.0, "mean_absolute_difference_in_changes_between_members_as_percent_of_their_mean_size": 19.1}, "r²SCAN-D4 against ωB97M-V": {"on_each_member's_sign": {"agree": 3, "disagree": 0}, "on_each_pair's_order": {"agree": 3, "disagree": 0}, "mean_difference": 0.433, "mean_absolute_difference_as_percent_of_the_mean_size": 24.6, "mean_absolute_difference_in_changes_between_members_as_percent_of_their_mean_size": 40.4}, "B2GP-PLYP-D3(BJ) against ωB97M-V": {"on_each_member's_sign": {"agree": 3, "disagree": 0}, "on_each_pair's_order": {"agree": 3, "disagree": 0}, "mean_difference": 0.273, "mean_absolute_difference_as_percent_of_the_mean_size": 15.5, "mean_absolute_difference_in_changes_between_members_as_percent_of_their_mean_size": 8.5}, "CCSD(T) against ωB97M-V": {"on_each_member's_sign": {"agree": 3, "disagree": 0}, "on_each_pair's_order": {"agree": 3, "disagree": 0}, "mean_difference": 0.0967, "mean_absolute_difference_as_percent_of_the_mean_size": 5.5, "mean_absolute_difference_in_changes_between_members_as_percent_of_their_mean_size": 14.9}}}, {"quantity": "the threshold at 0 K of dissociative ionisation, in eV", "methods_and_checks": ["A threshold is the least energy that an electron has to bring for the parts at rest, with no barrier or resonance calculated, and a negative one means that the step gives out energy. Single points in PySCF, in a triple-zeta basis with diffuse functions (quadruple zeta for CCSD(T)), on ωB97X-D3(BJ) structures, with a shared spin–orbit shift and, unless the value is vertical, zero-point energy. A member may never have been made. Each ion has the lowest form that any start reached. Other isomers weren't searched for, and may lie lower. The check that follows covers only the members that are marked as within it. On 16 measured thresholds of dissociative ionisation (of halomethanes, three hydrides and three carbonyls), ωB97M-V is off by a mean of 0.25 eV (2.1%), which passes the limit of 3% that was set beforehand, as do its trends."], "members": [{"member": "e⁻ + SiF2I → SiF2⁺ + I + 2 e⁻", "ωB97M-V": 11.71, "PBE0-D3(BJ)": 12.0, "r²SCAN-D4": 11.97, "B2GP-PLYP-D3(BJ)": 11.83, "CCSD(T)": 11.83}, {"member": "e⁻ + SiFI2 → SiFI⁺ + I + 2 e⁻", "ωB97M-V": 10.67, "PBE0-D3(BJ)": 10.94, "r²SCAN-D4": 10.92, "B2GP-PLYP-D3(BJ)": 10.79, "CCSD(T)": 10.74}, {"member": "e⁻ + SiI3 → SiI2⁺ + I + 2 e⁻", "ωB97M-V": 10.14, "PBE0-D3(BJ)": 10.34, "r²SCAN-D4": 10.27, "B2GP-PLYP-D3(BJ)": 10.21, "CCSD(T)": 10.14}], "agreement": {"margin": 0.05, "all methods": {"on_each_member's_sign": {"agree": 3, "disagree": 0}, "on_each_pair's_order": {"agree": 3, "disagree": 0}}, "PBE0-D3(BJ) against ωB97M-V": {"on_each_member's_sign": {"agree": 3, "disagree": 0}, "on_each_pair's_order": {"agree": 3, "disagree": 0}, "mean_difference": 0.253, "mean_absolute_difference_as_percent_of_the_mean_size": 2.3, "mean_absolute_difference_in_changes_between_members_as_percent_of_their_mean_size": 5.7}, "r²SCAN-D4 against ωB97M-V": {"on_each_member's_sign": {"agree": 3, "disagree": 0}, "on_each_pair's_order": {"agree": 3, "disagree": 0}, "mean_difference": 0.213, "mean_absolute_difference_as_percent_of_the_mean_size": 2.0, "mean_absolute_difference_in_changes_between_members_as_percent_of_their_mean_size": 8.3}, "B2GP-PLYP-D3(BJ) against ωB97M-V": {"on_each_member's_sign": {"agree": 3, "disagree": 0}, "on_each_pair's_order": {"agree": 3, "disagree": 0}, "mean_difference": 0.103, "mean_absolute_difference_as_percent_of_the_mean_size": 1.0, "mean_absolute_difference_in_changes_between_members_as_percent_of_their_mean_size": 3.2}, "CCSD(T) against ωB97M-V": {"on_each_member's_sign": {"agree": 3, "disagree": 0}, "on_each_pair's_order": {"agree": 3, "disagree": 0}, "mean_difference": 0.0633, "mean_absolute_difference_as_percent_of_the_mean_size": 0.6, "mean_absolute_difference_in_changes_between_members_as_percent_of_their_mean_size": 7.6}}}, {"quantity": "the threshold at 0 K of dissociative attachment, with the electron on what remains, in eV", "methods_and_checks": ["A threshold is the least energy that an electron has to bring for the parts at rest, with no barrier or resonance calculated, and a negative one means that the step gives out energy. Single points in PySCF, in a triple-zeta basis with diffuse functions (quadruple zeta for CCSD(T)), on ωB97X-D3(BJ) structures, with a shared spin–orbit shift and, unless the value is vertical, zero-point energy. A member may never have been made. Each ion has the lowest form that any start reached. Other isomers weren't searched for, and may lie lower. Thresholds of attachment aren't checked against measurements."], "members": [{"member": "e⁻ + SiF2I → SiF2⁻ + I", "ωB97M-V": 0.72, "PBE0-D3(BJ)": 0.94, "r²SCAN-D4": 1.02, "B2GP-PLYP-D3(BJ)": 0.93, "CCSD(T)": 0.81}, {"member": "e⁻ + SiFI2 → SiFI⁻ + I", "ωB97M-V": 0.12, "PBE0-D3(BJ)": 0.35, "r²SCAN-D4": 0.39, "B2GP-PLYP-D3(BJ)": 0.32, "CCSD(T)": 0.16}, {"member": "e⁻ + SiI3 → SiI2⁻ + I", "ωB97M-V": -0.33, "PBE0-D3(BJ)": -0.09, "r²SCAN-D4": -0.1, "B2GP-PLYP-D3(BJ)": -0.11, "CCSD(T)": -0.32}], "agreement": {"margin": 0.05, "all methods": {"on_each_member's_sign": {"agree": 3, "disagree": 0}, "on_each_pair's_order": {"agree": 3, "disagree": 0}}, "PBE0-D3(BJ) against ωB97M-V": {"on_each_member's_sign": {"agree": 3, "disagree": 0}, "on_each_pair's_order": {"agree": 3, "disagree": 0}, "mean_difference": 0.23, "mean_absolute_difference_as_percent_of_the_mean_size": 59.0, "mean_absolute_difference_in_changes_between_members_as_percent_of_their_mean_size": 1.9}, "r²SCAN-D4 against ωB97M-V": {"on_each_member's_sign": {"agree": 3, "disagree": 0}, "on_each_pair's_order": {"agree": 3, "disagree": 0}, "mean_difference": 0.267, "mean_absolute_difference_as_percent_of_the_mean_size": 68.4, "mean_absolute_difference_in_changes_between_members_as_percent_of_their_mean_size": 6.7}, "B2GP-PLYP-D3(BJ) against ωB97M-V": {"on_each_member's_sign": {"agree": 3, "disagree": 0}, "on_each_pair's_order": {"agree": 3, "disagree": 0}, "mean_difference": 0.21, "mean_absolute_difference_as_percent_of_the_mean_size": 53.8, "mean_absolute_difference_in_changes_between_members_as_percent_of_their_mean_size": 1.9}, "CCSD(T) against ωB97M-V": {"on_each_member's_sign": {"agree": 3, "disagree": 0}, "on_each_pair's_order": {"agree": 3, "disagree": 0}, "mean_difference": 0.0467, "mean_absolute_difference_as_percent_of_the_mean_size": 12.0, "mean_absolute_difference_in_changes_between_members_as_percent_of_their_mean_size": 7.6}}}]}